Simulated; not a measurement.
{"formula": "NbSeF9", "space_group": "R3", "property": "relaxed structure and formation energy", "method": {"name": "r²SCAN+rVV10", "program": "dft", "known_error": "On crystals of molecules or chains in our tests, it missed measured formation enthalpies by 0.07 eV per atom and volumes by 3% on average; but in 131 F-rich crystals, r²SCAN+rVV10, mostly without a U, made every volume smaller than the measured one, by 6% on average. Its competing phases and elements may have used any of our builds. Put on one zero, their energies agreed within 0.13 meV per atom in nine of ten, but about one magnetic run in fifty ended in another state."}, "notes": ["A learned potential took the relaxation's first steps, and DFT finished it. No distortion of lower symmetry was looked for, except any that an order of spins or orbitals brings, so the crystal may be unstable against one.", "The hull is built from a list of measured and predicted phases of these elements, in the same method. Most of those were relaxed by a learned potential and then loosely by DFT, which in a few left the potential's cell as it was.", "In our tests the cohesive energies of 22 transition metals missed by 0.4 eV per atom on average, and a compound carries its elements' errors in proportion.", "The cohesive energy is relative to free atoms, and not to free molecules.", "A label such as Nb1 counts that element's sites, in the structure's order.", "The formation energy is relative to bcc Nb, trigonal Se and F₂ molecules.", "Our list of phases has no other structure of this formula, so none was compared.", "In a crystal of molecules, the gap in r²SCAN+rVV10 was typically 35 to 45% narrower than by G₀W₀ in our tests."], "structure": {"cell": {"a": 12.515, "c": 14.31}, "sites": [["Nb", "3a", 0, 0, 0], ["Nb", "9b", 0.0275, 0.6297, 0.0375], ["Se", "3a", 0, 0, 0.5333], ["Se", "9b", 0.0858, 0.388, 0.8589], ["F", "9b", 0.0189, 0.8846, 0.9319], ["F", "9b", 0.0212, 0.7446, 0.1168], ["F", "9b", 0.0262, 0.8564, 0.4462], ["F", "9b", 0.0466, 0.7592, 0.6234], ["F", "9b", 0.0487, 0.48, 0.4561], ["F", "9b", 0.0567, 0.3743, 0.5987], ["F", "9b", 0.0548, 0.5192, 0.9563], ["F", "9b", 0.0792, 0.3624, 0.1258], ["F", "9b", 0.1215, 0.0181, 0.5986], ["F", "9b", 0.1299, 0.0139, 0.0842], ["F", "9b", 0.1568, 0.763, 0.9641], ["F", "9b", 0.1747, 0.7596, 0.4389]], "relaxed_in": "r²SCAN+rVV10", "before_relaxation": {"source": "a calculated one from the Materials Project", "space_group": "R3", "cell": {"a": 12.7, "c": 14.442}, "sites": [["Nb", "3a", 0, 0, 0], ["Nb", "9b", 0.0293, 0.6294, 0.0353], ["Se", "3a", 0, 0, 0.5288], ["Se", "9b", 0.0894, 0.3911, 0.8583], ["F", "9b", 0.0183, 0.8841, 0.9319], ["F", "9b", 0.0229, 0.7451, 0.1137], ["F", "9b", 0.0241, 0.8577, 0.4435], ["F", "9b", 0.0432, 0.758, 0.6207], ["F", "9b", 0.0444, 0.4797, 0.4559], ["F", "9b", 0.0531, 0.3755, 0.5976], ["F", "9b", 0.0578, 0.5196, 0.954], ["F", "9b", 0.0773, 0.3583, 0.1255], ["F", "9b", 0.12, 0.0174, 0.5941], ["F", "9b", 0.1294, 0.0138, 0.0851], ["F", "9b", 0.1576, 0.7621, 0.9604], ["F", "9b", 0.1744, 0.7632, 0.4381]]}}, "values": {"formation_energy_eV_per_atom": -2.682, "energy_above_hull_meV_per_atom": 0, "cohesive_energy_eV_per_atom": 4.27, "band_gap_eV": 5.81, "gap_is_direct": true, "least_direct_gap_eV": 5.81, "density_g_per_cm3": 3.52, "volume_Å3_per_atom": 14.71, "magnetic_order": "none", "dimensions_of_bonding": 0, "is_polar": true, "nearest_neighbours_Å": {"Se–F": 1.7, "Nb–F": 1.85}, "neighbours": {"Nb1 and Nb2": "6 F at 1.85 to 1.96 Å [NbF₆ octahedron, angles 85 to 96°]", "Se1 and Se2": "6 F (3 at 1.70 and 3 at 2.33 to 2.39 Å) [SeF₃ trigonal pyramid]", "F1, F2, F4, F11 and F12": "1 Nb at 1.85 to 1.95 Å", "F3, F7 and F10": "1 Nb at 1.96 Å and 1 Se at 2.33 to 2.34 Å (Nb–F–Se 176 to 179°)", "F5, F6, F8 and F9": "1 Se at 1.70 Å"}, "lowest_mixture_of_other_formulas": [{"formula": "Nb2SeF14", "space_group": "P2_1/c", "share_of_atoms": 0.773, "formation_energy_eV_per_atom": -2.915, "structure_is_from": "the Materials Project"}, {"formula": "SeF4", "space_group": "P2_12_12_1", "share_of_atoms": 0.227, "formation_energy_eV_per_atom": -1.834, "structure_is_from": "the Materials Project"}], "energy_above_that_mixture_meV_per_atom": -13}, "measured": ["Measured: density 3.15 g/cm³ (single crystal, X-ray density, X-ray diffraction).", "Measured: volume 16.45 Å³/atom (diffraction)."], "notes_on_the_results": {"notes": ["Through its 6 F, each Nb shares corners with 3 Se. Through its 6 F, each Se shares corners with 3 Nb.", "The strongest bonds, judged by their lengths, form separate NbF₆ and SeF₃ groups, and the shortest contact between those is Se–F at 2.33 Å.", "The relaxed crystal is itself among the listed phases, one from the Materials Project, and the Materials Project or the COD lists a sample in its space group.", "No moments survive from a start with parallel spins.", "The band gap is direct, at the zone-boundary point k = (0.5, 0.5, 0). The valence bands are as high at the zone-boundary point k = (0, 1, 0.5), to within 0.01 eV. Here k is in the reciprocal axes of the conventional cell."]}, "run_times": {"relaxation_and_ground_state": ["The learned potential PET-MAD, first guess at the structure, which DFT may not use (44 atoms): 20 s on 4 vCPUs (AMD EPYC).", "r²SCAN+rVV10 single point (44 atoms, 3×3×3 k-mesh, spin-polarised): 25 s on 16 vCPUs (AMD EPYC).", "r²SCAN+rVV10 relaxation (44 atoms, 3×3×3 k-mesh, 8 steps): 24 s on 16 vCPUs (AMD EPYC).", "r²SCAN+rVV10 relaxation (44 atoms, 81 k-points, 2 steps): 4 s on one H100 GPU.", "r²SCAN+rVV10 single point with band energies, 2 runs (44 atoms, 3×3×3 k-mesh): 29 s (bands at 41 k-points) and 45 s (bands at 52 k-points) on 16 vCPUs (AMD EPYC).", "Together these used 34 vCPU-minutes and 4 s of an H100."]}}